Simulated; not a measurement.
{"property": "how strain changes a point defect's energies", "host": "B20 CoSi", "formula": "CoSi", "defect": "Mo on a site of Co", "symbol": "Mo_Co", "method": "Plane-wave PAW DFT, in a supercell of 128 sites with 4×4×4 k-points, Methfessel–Paxton smearing of 0.2 eV and the defect's own symmetry, at 0 K and without vibrations, dispersion or spin–orbit coupling. It started on that site and was rattled and relaxed, and no other site was searched. PBEsol relaxed the atoms to 0.005 eV/Å without strain, and to 0.01 at each strain of the series. r²SCAN and RPBE each moved the atoms again, without strain. Each method has its own lattice and elastic constants, and its cutoff's middle is 390 eV in PBEsol, 570 eV in r²SCAN and 390 eV in RPBE. Each relaxed cell was searched for lower electronic states of that symmetry. A strained one starts from the unstrained structure and magnetic order, so another form may come lower under strain. Dipoles come from the stress less the perfect supercell's, averaged over the defect's own symmetry.", "known_error": "On about 4×4×4 k-points the main method (PBEsol, or RPBE in Fe, Co and Ni) missed 63 measured volumes of solutes and vacancies in elemental metals by just over 25% of their mean size on average, with every clear sign right, which narrowly fails a mark that was set beforehand. It was worst in iron and for both vacancies that were checked, whose contractions came out about twice the measured ones. No compound was checked. The series' departures from straight lines depend on the k-mesh, and are unsure.", "definitions": "Strain and stress are positive in tension. The conventional cell's a lies along x and its b in the plane of x and y, and tensors are listed as xx, yy, zz, yz, xz and xy. The elastic dipole is minus the formation energy's slope in the strain, with the atoms' chemical potentials fixed. The relaxation volume is that energy's slope in the pressure, where 1 Å³ is 6.24 meV/GPa. It's the crystal's change of volume at a fixed number of sites. An atom's listed neighbours are only its nearest, and may leave out bonds that are over about a tenth longer. Under biaxial strain the crystal is a film on the named plane with a free face, and under uniaxial stress a bar along the named direction with free sides, both by linear elasticity.", "notes": [], "host_crystal": {"space_group": "P2_13", "a_b_c_Å": {"PBEsol": [4.385, 4.385, 4.385], "r²SCAN": [4.382, 4.382, 4.382], "RPBE": [4.458, 4.458, 4.458]}, "volume_per_atom_Å3": {"PBEsol": 10.54, "r²SCAN": 10.52, "RPBE": 11.08}, "bulk_modulus_GPa": {"PBEsol": 241, "r²SCAN": 246, "RPBE": 208}, "elastic_constants_in_PBEsol_GPa": {"C11": 406, "C12": 159, "C44": 131}}, "structure_in_PBEsol": {"point_group_within_0.04_Å": "3", "in_words": "One Mo has 7 Si at 2.34 to 2.51 Å, and lies on a site of Co, which in the perfect crystal has 7 neighbours at a mean 2.35 Å.", "nearest_atoms_Å": ["Mo 0.00 0.00 0.00", "Si -1.35 -1.35 -1.35", "Si 0.10 0.93 -2.21", "Si 0.93 -2.21 0.10", "Si -2.21 0.10 0.93", "Si 2.34 0.08 0.92", "Si 0.08 0.92 2.34", "Si 0.92 2.34 0.08"]}, "change_in_the_cell's_moment_μB": {"PBEsol": 0.0, "r²SCAN": 2.4, "RPBE": 0.0}, "guest's_moment_μB": {"PBEsol": 0.0, "r²SCAN": 0.1, "RPBE": 0.0}, "Bader_charges_and_volumes_in_PBEsol": "Mo -0.08 e and 13.6 Å³; the perfect host's Co -0.54 e and 11.1 Å³; the perfect host's Si +0.54 e and 10.0 Å³", "elastic_dipole_eV": {"PBEsol": [14.8, 14.8, 14.8, 0.2, 0.2, 0.2], "r²SCAN": [17.0, 17.0, 17.0, 0.6, 0.6, 0.6], "RPBE": [13.4, 13.4, 13.4, 0.0, 0.0, 0.0]}, "relaxation_volume_Å3": {"PBEsol": 9.8, "r²SCAN": 11.1, "RPBE": 10.3}, "slopes_of_the_formation_energy": {"meV_per_%_of_biaxial_strain": {"(0 0 1)": {"PBEsol": -180, "r²SCAN": -210, "RPBE": -162}}, "meV_per_%_of_strain_under_uniaxial_stress": {"[1 0 0]": {"PBEsol": -65, "r²SCAN": -76, "RPBE": -58}}}, "agreement_of_the_methods": "Each of the defect's volumes and slopes has 3 methods. Of the 3 that aren't close to zero, they agree on every sign, and their range is a median 23% of the largest size.", "series_in_PBEsol": {"hydrostatic_pressure": {"volume_change_%": [-1.5, 0.0, 1.5], "pressure_GPa": [3.76, 0.0, -3.48], "defect": {"change_in_formation_energy_meV": [227, 0, -218], "mean_distance_from_Mo_to_its_7_nearest_Si_Å": [2.427, 2.439, 2.451]}}, "biaxial_strain_on_(0 0 1)": {"strain_%": [-2.0, -1.0, 0.0, 1.0, 2.0], "stress_GPa": [-9.63, -4.6, 0.0, 4.21, 8.05], "volume_change_per_unit_strain": 1.22, "defect": {"change_in_formation_energy_meV": [380, 185, 0, -176, -342], "mean_distance_from_Mo_to_its_7_nearest_Si_Å": [2.421, 2.43, 2.439, 2.449, 2.459]}}, "uniaxial_stress_along_[1 0 0]": {"strain_%": [-1.0, 0.0, 1.0], "stress_GPa": [-3.31, 0.0, 3.02], "volume_change_per_unit_strain": 0.44, "defect": {"change_in_formation_energy_meV": [66, 0, -63], "mean_distance_from_Mo_to_its_7_nearest_Si_Å": [2.436, 2.439, 2.443]}}}, "run_times": ["PBEsol relaxation, in the DFT code (128 atoms): 38 s on 32 vCPUs (AMD EPYC).", "PBEsol relaxation and search for lower states of the perfect supercell, in the DFT code (128 atoms): 75 s on 32 vCPUs (AMD EPYC).", "PBEsol relaxation and search for lower states, in the DFT code (128 atoms): 350 s on 32 vCPUs (AMD EPYC).", "PBEsol relaxations and searches for lower states under strain of the perfect supercell, in the DFT code, 3 runs (128 atoms): 165 to 366 s each on 32 vCPUs (AMD EPYC).", "PBEsol relaxations and searches for lower states under strain, in the DFT code, 3 runs (128 atoms): 654 to 1,958 s each on 32 vCPUs (AMD EPYC).", "r²SCAN relaxation and search for lower states of the perfect supercell, in the DFT code (128 atoms): 139 s on 32 vCPUs (AMD EPYC).", "r²SCAN relaxation and search for lower states, in the DFT code (128 atoms): 2,345 s on 32 vCPUs (Intel Xeon).", "RPBE relaxation and search for lower states of the perfect supercell, in the DFT code (128 atoms): 73 s on 32 vCPUs (AMD EPYC).", "RPBE relaxation and search for lower states, in the DFT code (128 atoms): 431 s on 32 vCPUs (Intel Xeon)."]}